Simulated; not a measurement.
{"formula": "Sr2Mg3Au2", "space_group": "C2/m", "property": "electric field gradients and quadrupole couplings", "method": {"name": "r²SCAN", "program": "dft", "known_error": "These runs use's own PAW data, which differ from the ground state's."}, "notes": ["The gradients are for atoms at rest. Vzz is the tensor's principal value of largest size. A coupling is the size of eQVzz/h, for the isotope's tabulated quadrupole moment Q (Stone, IAEA, INDC(NDS)-0833, 2021). A site's number counts its element's sites in the structure's order.", "Spin–orbit coupling is left out, which can move the gradients at and beside Au. In our tests it moved some heavy elements' by next to nothing, and Bi's in Bi₂Se₃ by over half."], "caution": "Some of these results are doubtful; see the notes after them.", "structure": {"cell": {"a": 11.467, "b": 4.442, "c": 8.05, "beta": 116.13}, "sites": [["Sr", "4i", 0.3621, 0, 0.2199], ["Mg", "2a", 0, 0, 0], ["Mg", "4i", 0.145, 0, 0.4325], ["Au", "4i", 0.355, 0, 0.7875]], "relaxed_in": "r²SCAN", "starting_structure": "a calculated one from the Alexandria database"}, "values": {"sites": {"Sr": {"Vzz_1e21_V_per_m2": -4.63, "asymmetry": 0.69, "isotope": "87Sr", "quadrupole_coupling_size_MHz": 34.1, "highest_NQR_line_MHz": 5.46}, "Mg1": {"Vzz_1e21_V_per_m2": 2.31, "asymmetry": 0.02, "isotope": "25Mg", "quadrupole_coupling_size_MHz": 11.1, "highest_NQR_line_MHz": 3.34}, "Mg2": {"Vzz_1e21_V_per_m2": 1.03, "asymmetry": 0.82, "isotope": "25Mg", "quadrupole_coupling_size_MHz": 4.94, "highest_NQR_line_MHz": 1.34}, "Au": {"Vzz_1e21_V_per_m2": 15.5, "asymmetry": 0.49, "Vzz_axis": "along a", "isotope": "197Au", "quadrupole_coupling_size_MHz": 205, "highest_NQR_line_MHz": 107}}}, "ground_state": {"method": "r²SCAN", "program": "dft", "energy_above_hull_meV_per_atom": 16, "magnetic_order": "none"}, "notes_on_the_results": {"notes": ["By Löwdin's projections in the DFT code, Au's d orbitals hold 9.76 electrons, and dxy + dx²−y² − (dxz + dyz)/2 − dz² is +0.01, with z along the axis of Vzz. These counts move charge from anions to cations, so they compare only between sites with like neighbours, and to about 0.03 electron. A positive imbalance makes Vzz more positive, but uneven p orbitals, which aren't counted, often outweigh it.", "The gradient at Au is less sure than the known error says. Those of linear gold(I) were 11 to 38% too small, and those of square-planar gold(III) up to 1.9 mm/s off, most of all where the measured one is near zero.", "At Sr, Mg1 and Mg2, a coarser mesh of k-points may change the gradient by up to a quarter, or by 0.04 × 10²¹ V/m² where it is small.", "Where the asymmetry is near 1, Vzz's sign and axis say little."]}, "run_times": {"this_property": ["r²SCAN single point with electric field gradients (7 atoms, 2,112 k-points): 29 s on 16 vCPUs (Intel Xeon).", "r²SCAN single point with electric field gradients on a coarser k-mesh as a check (7 atoms, 1,120 k-points): 2.2 min on 4 vCPUs (Intel Xeon).", "r²SCAN single point (7 atoms, 480 k-points): 11 s on 16 vCPUs (AMD EPYC).", "Together these used 20 vCPU-minutes."]}}